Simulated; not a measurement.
{"formula": "BaFe2Al9", "space_group": "P6/mmm", "property": "surface energy and work function", "of": {"face": "(0 0 0 1)", "termination": "half a plane of Al, with BaFe2Al3 at 1.97 Å beneath it as cut"}, "method": {"name": "r²SCAN on a slab", "program": "dft", "known_error": "In our r²SCAN tests on four faces of Fe and Ni, work functions were 0.25 to 1.0 eV too low, and Fe's mean surface energy matched measurement; other magnets' are untested."}, "notes": ["The slab was started in the crystal's magnetic order, and no other was tried at the face.", "The surface stress is rough: in our test on one face of a metal, it went from 0.8 to 1.9 N/m with the mesh and the thickness.", "The moments are sizes, for each element's outermost atoms, however deep those lie. Each is within a sphere whose radius is about 0.4 of its atom's shortest bond, so a change in that bond at the face changes the value by that alone.", "The cut leaves half of one plane on each side, and a face that ends in a whole plane can have very different values.", "The cut breaks 32.6 Al–Al (2.79 to 3.00 Å), 10.9 Ba–Al (3.59 Å), 10.9 Fe–Al (2.54 Å) and 1.8 Ba–Ba (3.94 Å) bonds per nm², for the two new faces together.", "The slab is bare and stoichiometric. A learned potential (PET-OMat) chose its cut and starting positions, from which r²SCAN relaxed it. A reconstruction may have been missed, and no other thickness was tried.", "The remaining notes are on the crystal's structure and ground state.", "r²SCAN can give a metal moments that are too large, or that the real one lacks, and can choose the wrong order."], "values": {"surface_energy_J_per_m2": 1.54, "work_function_eV": 3.99, "tensile_surface_stress_averaged_over_directions_N_per_m": 0.7, "outer_atoms_move_out_from_slab_middle_A": {"Al": {"least": -0.24, "greatest": -0.07}}, "moment_within_spheres_of_topmost_atoms_μB": {"Fe": 1.18}, "their_moment_within_spheres_in_the_crystal_μB": {"Fe": 1.19}}, "structure": {"cell": {"a": 7.98, "c": 3.935}, "sites": [["Ba", "1a", 0, 0, 0], ["Fe", "2c", "1/3", "2/3", 0], ["Al", "3f", 0.5, 0, 0], ["Al", "6m", 0.2168, 0.4336, 0.5]], "relaxed_in": "r²SCAN", "starting_structure": "a calculated one from the Materials Project", "slab": {"atoms": 48, "thickness_A": 15.7, "surface_cell": {"a": 7.98, "b": 7.98, "gamma": 120.0}}}, "ground_state": {"method": "r²SCAN", "program": "dft", "energy_above_hull_meV_per_atom": 0, "magnetic_order": "antiferromagnetic"}, "notes_on_the_results": {"notes": ["Another cut of this face gives 1.41 J/m², as the mean of its two sides."]}, "run_times": {"this_property": ["The learned potential PET-OMat, first guess at the structure, which DFT may not use (24 atoms): 9 s on 4 vCPUs (AMD EPYC).", "The learned potential PET-OMat, screening and relaxations of candidate slabs, 4 runs: from 52 s (at most 96 atoms, 1 face) to 2.7 min (at most 96 atoms, 7 faces) on 16 vCPUs (AMD EPYC), summing to 6.9 min.", "r²SCAN relaxation in a fixed cell, 6 runs (spin-polarised, cell with vacuum): from 51 s (48 atoms, 25 k-points, 5 steps) to 2.9 min (72 atoms, 15 k-points, 6 steps) on 16 vCPUs (AMD EPYC), summing to 10 min.", "r²SCAN single point, 9 runs (spin-polarised): from 22 s (24 atoms, 441 k-points) to 3.6 min (72 atoms, 28 k-points, cell with vacuum) on 16 vCPUs (AMD EPYC), summing to 15 min.", "Together these used 8.7 vCPU-hours.", "These runs were for 6 cuts of its faces together."]}}